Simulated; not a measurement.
{"formula": "BaAu2P", "space_group": "I-4m2", "property": "electric field gradients and quadrupole couplings", "method": {"name": "r²SCAN+rVV10", "program": "dft", "known_error": "These runs use's own PAW data, which differ from the ground state's."}, "notes": ["The gradients are for atoms at rest. Vzz is the tensor's principal value of largest size. A coupling is the size of eQVzz/h, for the isotope's tabulated quadrupole moment Q (Stone, IAEA, INDC(NDS)-0833, 2021).", "Spin–orbit coupling is left out, which can move the gradients at and beside Au. In our tests it moved some heavy elements' by next to nothing, and Bi's in Bi₂Se₃ by over half."], "caution": "Some of these results are doubtful; see the notes after them.", "values": {"sites": {"Ba": {"Vzz_1e21_V_per_m2": -1.75, "asymmetry": 0.0, "isotope": "137Ba", "quadrupole_coupling_size_MHz": 10.0, "highest_NQR_line_MHz": 5.01}, "Au": {"Vzz_1e21_V_per_m2": 45.8, "asymmetry": 0.66, "Vzz_axis": "at right angles to c", "isotope": "197Au", "quadrupole_coupling_size_MHz": 606, "highest_NQR_line_MHz": 324}, "P": {"Vzz_1e21_V_per_m2": 0.06, "asymmetry": 0.0}}}, "structure": {"cell": {"a": 4.431, "c": 9.879}, "sites": [["Ba", "2a", 0, 0, 0], ["Au", "4e", 0, 0, 0.3515], ["P", "2c", 0, 0.5, 0.25]], "relaxed_in": "r²SCAN+rVV10", "starting_structure": "a calculated one from the Alexandria database"}, "ground_state": {"method": "r²SCAN+rVV10", "program": "dft", "energy_above_hull_meV_per_atom": 33, "magnetic_order": "none"}, "notes_on_the_results": {"notes": ["By Löwdin's projections in the DFT code, Au's d orbitals hold 9.63 electrons, and dxy + dx²−y² − (dxz + dyz)/2 − dz² is −0.08, with z along the axis of Vzz. These counts move charge from anions to cations, so they compare only between sites with like neighbours, and to about 0.03 electron. A positive imbalance makes Vzz more positive, but uneven p orbitals, which aren't counted, often outweigh it.", "The gradient at Au is less sure than the known error says. Those of linear gold(I) were 11 to 38% too small, and those of square-planar gold(III) up to 1.9 mm/s off, most of all where the measured one is near zero.", "At Ba and P, a coarser mesh of k-points may change the gradient by up to a quarter, or by 0.04 × 10²¹ V/m² where it is small."]}, "run_times": {"this_property": ["r²SCAN+rVV10 single point with electric field gradients (4 atoms, 10,800 k-points): 4.0 min on 4 vCPUs (Intel Xeon).", "r²SCAN+rVV10 single point with electric field gradients on a coarser k-mesh as a check (4 atoms, 4,500 k-points): 22 s on 4 vCPUs (Intel Xeon).", "r²SCAN+rVV10 single point (4 atoms, 2,304 k-points): 32 s on 4 vCPUs (AMD EPYC).", "Together these used 20 vCPU-minutes."]}}